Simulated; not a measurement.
{"step": "CH3NC(CH)O* → CH3NC(C)O* + H*", "face": "Ru(10-11)", "about": "Part of a network of reactions for the thermal atomic layer deposition of Ru on itself. The slab was cut from the crystal at rev-vdW-DF2's lattice (a = 2.711, c = 4.276 Å), and is 6.5 Å thick, with its lowest 50% of atoms held. In rev-vdW-DF2 its surface energy is 10% above that of the lowest face that was tried, (0001). In rev-vdW-DF2's tests of this slab with Cl, CO and an adatom, a finer k-mesh than the energies' moved an energy of adsorption by up to 0.02 eV (1.0%), a wider cell (where the site was the same) by 0.008 eV (0.4%), and more held layers by 0.09 eV (4.8%), where the percentages are of those energies' mean size.", "method": "Plane-wave PAW DFT in our DFT code. rev-vdW-DF2 made the structures and vibrations, from starts that learned potentials proposed, and r²SCAN+rVV10, optB88-vdW and RPBE are single points on those structures. optB88-vdW is close kin to rev-vdW-DF2, so their agreement shows little, and RPBE has no dispersion, so it binds large fragments too weakly. A star marks what is adsorbed. Each fragment is alone in its cell on a clean face, where a film that grows is crowded and rough. Energies are electronic, with no zero-point energy unless they say so. The slab is Ru56, with its lowest 28 atoms held, in a cell of 0.93 nm² by 22.5 Å, with a dipole correction. Its k-mesh is 2×2 shifted for structures and 3×3 for energies, which are extrapolated from a Gaussian smearing of 0.2 eV. Each energy had a search for lower electronic states. rev-vdW-DF2's also tested for a magnet, and the other methods have spin only where it found one. Wavenumbers are with the slab held still, so by the reduced mass the stretch of a bond to one of its atoms is too low, by up to about half where that atom is much the lighter. Reactants and products are each at their lowest found, and apart, from runs that aren't among those timed here. Atoms count as bonded within 1.22 times the sum of their covalent radii plus 0.1 Å, and hollows of different stacking aren't told apart.", "search": "The learned potential PET-MAD began 18 scans and 40 guesses with the bonds half made, and refined the lowest, which it also tried at 24 other places. Another learned potential climbed from 32 copies of the lowest tops. DFT tried 4 of the lowest paths, and a lower one may exist. Moves between sites and conformers are taken to be faster than the step. One calculator jumped between all these structures, which is the likely cause of any warning on its trajectory's energy.", "known_errors": ["Against 15 barriers of small molecules on Ru, Rh, Ir and NiAl, derived from measurements (three are those of functionals that match molecular beams, one of them RPBE), the mean absolute error was 0.41 eV (46% of the mean size) in rev-vdW-DF2, 0.50 (55%) in r²SCAN+rVV10, 0.35 (39%) in optB88-vdW and 0.16 (18%) in RPBE. On average rev-vdW-DF2 put the 7 from the gas 0.56 eV (77%) too low, the 5 splittings on the surface 0.29 eV (31%) too low and the 3 recombinations 0.28 eV (22%) too high. In rev-vdW-DF2, 29 differences between them of over 0.2 eV (0.87 on average) were 58% off, and 86% had the right sign. So rev-vdW-DF2 missed our pass mark (0.2 eV and 25%, with differences under 50% off and 85% right in sign). RPBE met it. Trends between faces are barely tested. No measured case had a halogen, a precursor or a large ligand, or was on Mo or a silicide.", "A random 162 steps were searched again on PET-MAD alone, about three times as hard and from another seed. In rev-vdW-DF2 its top was over 0.1 eV lower (about 14% of a typical barrier) in 24, and that much higher in 11. Only 10 of the lower ones were converged saddles that lead to the products, and those were at most 0.5 eV lower.", "As a test of the program alone, VASP made r²SCAN+rVV10 single points on the same structures for 1099 steps of smaller fragments without spin. Its barriers differed from our DFT code's by a mean 0.004 eV (0.6% of their mean size), and by at most 0.03."], "outcome": "The top is a saddle that was converged on DFT's forces, with a negative curvature along its mode. DFT relaxations from its two sides gave the structures before and after it. Those could stop at 0.05 eV/Å, so either may be a shelf and no true minimum.", "top_above_the_reactants_eV": {"rev-vdW-DF2": 0.52, "r²SCAN+rVV10": 0.5, "optB88-vdW": 0.68, "RPBE": 0.62, "range": "0.18 eV, 31% of their mean size (0.18 eV without RPBE)"}, "reaction_energy_eV": {"rev-vdW-DF2": -0.41, "r²SCAN+rVV10": -0.52, "optB88-vdW": -0.23, "RPBE": -0.31, "range": "0.29 eV, 79% of their mean size (0.29 eV without RPBE)", "signs": "agree"}, "rates": {"about": "By transition-state theory, at kT/h over the highest in free energy of the top and the two sides, with no tunnelling, diffusion or count of equivalent paths. Where two fragments meet, a constant is per site, and is to be multiplied by both coverages. The adsorbate's atoms vibrate harmonically on a rigid slab, with imaginary modes and those under 50 cm⁻¹ raised to that, which understates the entropy of what is loosely bound.", "°C": [200, 300, 400], "forward": {"rev-vdW-DF2_zero_point_change_to_the_top_eV": -0.18, "rev-vdW-DF2_prefactor_over_the_top_at_300_°C_per_s": "2.0e+13", "log10_rate_constant_per_s": {"rev-vdW-DF2": [9.6, 10.3, 10.8], "r²SCAN+rVV10": [9.7, 10.4, 10.9], "optB88-vdW": [7.9, 8.9, 9.7], "RPBE": [8.5, 9.4, 10.1], "range": [1.8, 1.5, 1.2], "range_without_RPBE": [1.8, 1.5, 1.2]}}, "backward": {"rev-vdW-DF2_zero_point_change_to_the_top_eV": -0.03, "rev-vdW-DF2_prefactor_over_the_top_at_300_°C_per_s": "1.2e+13", "log10_rate_constant_per_s": {"rev-vdW-DF2": [3.4, 5.2, 6.4], "r²SCAN+rVV10": [2.4, 4.4, 5.7], "optB88-vdW": [3.7, 5.4, 6.6], "RPBE": [3.4, 5.1, 6.4], "range": [1.3, 1.0, 0.9], "range_without_RPBE": [1.3, 1.0, 0.9]}}}, "in_rev-vdW-DF2": {"apart": {"CH3NC(CH)O*": "C to 2 Ru; N to 2 Ru", "CH3NC(C)O*": "C to 4 Ru; N to 2 Ru", "H*": "H to 3 Ru"}, "along_the_path": {"before": {"eV_against_the_top_on_the_structures_mesh": -0.09, "parting_C1–H2_Å": 1.2, "bonded": "C to 4 Ru; H to 1 Ru; N to 2 Ru"}, "top": {"eV_against_the_top_on_the_structures_mesh": 0.0, "parting_C1–H2_Å": 1.49, "bonded": "C to 4 Ru; H to 1 Ru; N to 2 Ru"}, "after": {"eV_against_the_top_on_the_structures_mesh": -0.9, "parting_C1–H2_Å": 3.59, "bonded": "C to 4 Ru; H to 3 Ru; N to 2 Ru"}}, "at_the_top": {"bonds_to_the_slab_Å": {"C1–Ru(s)": [2.08, 2.12, 2.27, 2.32], "H2–Ru(s)": [1.7], "N5–Ru(s)": [2.1, 2.19]}, "own_bonds_Å": {"C1–C3": 1.5, "C3–O4": 1.21, "C3–N5": 1.46, "N5–C6": 1.47, "C6–H7": 1.1, "C6–H8": 1.1, "C6–H9": 1.11}, "bader_charge_e": -0.95, "bader_charges_e": {"C1": -0.54, "H2": -0.02, "C3": 1.28, "O4": -1.1, "N5": -0.98, "C6": 0.31, "H7": 0.05, "H8": 0.06, "H9": -0.02}, "work_function_eV": {"clean": 5.2, "with_it": 5.32}, "d_band_centre_of_the_bonded_atoms_when_clean_eV": -1.38, "largest_move_of_a_slab_atom_Å": 0.09, "wavenumbers_cm-1": "730i 60 123 158 181 262 268 296 334 363 425 545 678 699 824 999 1062 1072 1107 1344 1394 1430 1669 1741 2771 2961 3011", "structure_Å": "C1 0.00 0.00 0.97; H2 -1.04 -0.80 1.68; C3 0.90 0.28 2.12; O4 0.71 0.08 3.31; N5 2.07 0.98 1.61; C6 2.70 1.83 2.62; H7 1.95 2.47 3.13; H8 3.22 1.22 3.37; H9 3.48 2.49 2.17; Ru(s) 1.20 -1.22 -0.28; Ru(s) 1.25 1.53 -0.25; Ru(s) -1.42 1.51 0.05; Ru(s) -1.43 -1.22 0.08; Ru(s) 3.42 0.16 0.09"}}, "run_times": ["a search for a fragment's poses with the learned potential PET-MAD (65 atoms): 452 s on 16 vCPUs (Intel Xeon).", "a search for a step's saddles with the learned potential PET-MAD (65 atoms): 450 s on 16 vCPUs (Intel Xeon).", "rev-vdW-DF2 search for a saddle and its ends in our DFT code, with the learned potential PET-MAD choosing the steps, 2 runs (65 atoms): 610 to 832 s each on 16 vCPUs (AMD EPYC, Intel Xeon).", "rev-vdW-DF2 relaxation of a slab in our DFT code (56 atoms): 27 s on 16 vCPUs (AMD EPYC).", "rev-vdW-DF2 single point on a slab in our DFT code, with a search for lower electronic states, 3 runs (56 to 65 atoms): 19 to 435 s each on 16 vCPUs (AMD EPYC, Intel Xeon).", "r²SCAN+rVV10 single point on a slab in our DFT code, with a search for lower electronic states, 2 runs (56 to 65 atoms): 134 to 173 s each on 16 vCPUs (AMD EPYC, Intel Xeon).", "optB88-vdW single point on a slab in our DFT code, with a search for lower electronic states, 2 runs (56 to 65 atoms): 45 to 129 s each on 16 vCPUs (AMD EPYC, Intel Xeon).", "RPBE single point on a slab in our DFT code, with a search for lower electronic states, 2 runs (56 to 65 atoms): 52 to 65 s each on 16 vCPUs (AMD EPYC, Intel Xeon).", "searches for saddles and their ends with a learned potential, and not DFT (65 atoms): 12 s on one shared H100.", "rev-vdW-DF2 force constants of an adsorbate by finite differences in our DFT code, 2 runs (65 atoms): 384 to 526 s each on 16 vCPUs (Intel Xeon)."]}